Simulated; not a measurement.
{"formula": "SrRhH5", "space_group": "Pbcm", "property": "refractive index and optical absorption", "method": {"name": "r²SCAN by independent particles, moved to HSE06's gap, without excitons, local fields, phonons or spin–orbit coupling", "program": "dft", "known_error": "In our tests on 54 crystals with direct gaps over 1.2 eV, it missed the refractive index measured below the gap by 3% on average, while Abbe numbers were about a quarter too high, and absorption near the edge was often only half the measured."}, "notes": ["If this gap lies between the filled and the empty d levels of Rh, excitations within that shell can absorb light far below it.", "The onsets share the error of HSE06's gap. In our tests on 13 compounds of Ru, Rh or Os without moments, to which it gave under 2.3 eV, HSE06's gap was always wider than the measured one, by 0.35 eV on average.", "Coordinates of k are in the reciprocal axes of the conventional cell.", "The remaining notes are on the crystal's structure and ground state.", "The gap in r²SCAN is typically 20 to 30% too narrow, by our tests."], "caution": "Some of these results are doubtful; see the notes after them.", "values": {"refractive_index_at_long_wavelengths": 2.29, "electronic_permittivity": 5.24, "refractive_index_at_589_nm": 2.43, "refractive_index_at_589_nm_by_polarisation": {"along a": 2.46, "along b": 2.4, "along c": 2.43}, "birefringence_at_long_wavelengths": 0.033, "birefringence_at_589_nm": 0.064, "abbe_number": null, "onset_of_direct_absorption_at_1_per_μm_eV": 3.04, "onset_above_band_gap_eV": 0.51, "onset_of_direct_absorption_at_10_per_μm_eV": 3.61, "direct_absorption_at_589_nm_per_μm": 0, "efficiency_of_an_ideal_solar_cell_0.5_μm_thick_by_direct_absorption_percent": 3.7}, "structure": {"cell": {"a": 4.969, "b": 12.065, "c": 4.709}, "sites": [["Sr", "4d", 0.2351, 0.1164, 0.25], ["Rh", "4d", 0.2504, 0.8406, 0.25], ["H", "4c", 0.8901, 0.25, 0], ["H", "4d", 0.0471, 0.3996, 0.25], ["H", "4d", 0.4313, 0.3036, 0.25], ["H", "8e", 0.3219, 0.5716, 0.5085]], "relaxed_in": "r²SCAN", "starting_structure": "a guess, made by putting other elements into another crystal's structure, and relaxing or resizing it with learned potentials"}, "ground_state": {"method": "r²SCAN", "program": "dft", "energy_above_hull_meV_per_atom": 0, "magnetic_order": "none"}, "notes_on_the_results": {"notes": ["Every transition is moved up by 0.71 eV, which makes the least direct gap 2.90 eV, as in HSE06. The band gap in HSE06 is 2.54 eV, and without phonons nothing is absorbed between the two.", "The transition across r²SCAN's least direct gap, at a point near k = (0, 0, 0.19), is forbidden or nearly so: its Kane energy 2|p|²/m is under 0.01 eV. The first transition at that point whose mean Kane energy is 1 eV or more lies 0.86 eV higher.", "Some polarisation reaches 1 per μm at 2.98 eV, and at 3.52 eV all of them do, a spread of 0.55 eV. By axis, it is first reached at 3.05 eV along a, 2.98 eV along b and 3.52 eV along c.", "Up to 10 eV, the mean ε₂, smoothed by 0.1 eV, has peaks of 6.5 at 4.2 eV, 6.4 at 5.6 eV and 4.3 at 8.0 eV.", "The mean index rises by 0.1305 from 656 to 486 nm, for an Abbe number of 11.0, which doesn't count, since with phonons the crystal would absorb some of that light across its indirect gap.", "Sunlight (AM1.5G) offers 5.8 mA/cm² above the band gap of 2.54 eV, of which a film 500 nm thick on a mirror, with no reflection at its front, absorbs 1.8 by direct transitions. With only the radiative loss of a perfect absorber with that gap, a film's efficiency would be 3.7%. With so indirect a gap a real film also absorbs with a phonon's help, as silicon does, and could be far more efficient."]}, "run_times": {"this_property": ["HSE06 single point with band energies (28 atoms, 36 k-points, bands at 5 k-points): 14 s on 16 vCPUs (AMD EPYC).", "r²SCAN single point with independent-particle optics (28 atoms, 60 k-points, 30-point k-mesh for the optics, 173 bands, k·p interpolation between the k-points): 72 s on 4 vCPUs (AMD EPYC).", "r²SCAN single point with independent-particle optics (28 atoms, 60 k-points, 1 k-point for the optics, 77 empty bands): 14 s on 4 vCPUs (AMD EPYC).", "Together these used 9.5 vCPU-minutes."]}}